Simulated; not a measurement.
{"formula": "CaSeO4", "space_group": "I4_1/a", "property": "point defect", "of": {"defect": "S on O's site"}, "method": {"name": "r²SCAN supercell at one k-point, searched from several starting structures in PBEsol, relaxed in VASP, given its energies by single points in our DFT code, corrected for its size, and set against HSE06's band edges", "program": "VASP 6.6.1 for the supercells' structures, with our DFT code for their energies, our DFT code for the band edges and the permittivity, and pydefect 0.10.1 for the correction", "known_error": "This sort of defect wasn't checked systematically, but donors' levels deeper than 0.1 eV were 0.4 eV from measured ones on average, and anion vacancies' 0.6 eV; formation energies were 0.5 eV off for Schottky and Frenkel pairs, nearly all in halides, and a like calculation of neutral oxygen vacancies was 0.8 eV off. All those tests but the oxygen vacancies' had VASP's energies for the supercells, and not our DFT code's. The cells weren't relaxed again in our DFT code, which would usually change the energies only slightly."}, "notes": ["Charges from +4 to −2 were calculated, in a supercell of 60 atoms whose images lie 9.9 Å apart. There, at one mean-value k-point, away from Γ, VASP relaxed 23 defect structures with PBEsol, and then, with r²SCAN, the best at each charge that the defect held. A relaxation stops, often at its first step in the second functional, once it is predicted to gain under 4 meV more in the first or 8 meV in the second, and that gain is counted. One that runs out of steps may have up to 50 meV left. The size correction (after Kumagai and Oba) uses a static permittivity of 8.7 to 10.1 by axis.", "The remaining notes are on the crystal's structure and ground state.", "The gap in r²SCAN is typically 20 to 30% too narrow, by our tests."], "caution": "Some of these results are doubtful; see the notes after them.", "values": {"host_band_gap_eV": 5.78, "stable_charges": null, "transition_levels": [{"charges": "+4/+3", "above_valence_band_eV": 1.5, "below_conduction_band_eV": 4.28}, {"charges": "+3/+2", "above_valence_band_eV": null, "below_conduction_band_eV": null}, {"charges": "+2/+1", "above_valence_band_eV": null, "below_conduction_band_eV": null}, {"charges": "+1/0", "above_valence_band_eV": 2.0, "below_conduction_band_eV": 3.78}], "formation_energy_with_fermi_level_at_valence_band_top_eV": {"+4": null, "+3": null, "+2": null, "+1": 5.49, "0": 7.49}, "formation_energy_with_fermi_level_in_mid_gap_eV": 7.49, "growth_for_these_energies": {"chemical_potentials_from_elements_at_0_K_eV": {"S": -4.56, "O": -0.7}, "in_equilibrium_with": ["solid CaSeO₃ from the Materials Project", "solid CaSO₄ from the Materials Project", "solid Ca₂(Se₂O₅)(SeO₃) from the Materials Project"]}, "unpaired_electrons": {"+4": null, "+3": 1, "+2": 0, "+1": 1, "0": 0}}, "structure": {"origin_choice": 2, "cell": {"a": 5.055, "c": 11.631}, "sites": [["Ca", "4a", 0, 0.25, 0.125], ["Se", "4b", 0, 0.25, 0.625], ["O", "16f", 0.1319, 0.009, 0.7014]], "relaxed_in": "r²SCAN", "starting_structure": "a calculated one from the Materials Project"}, "ground_state": {"method": "r²SCAN", "program": "our DFT code", "energy_above_hull_meV_per_atom": 0, "magnetic_order": "none"}, "notes_on_the_results": {"notes": ["Aligned by the mean electrostatic potential, HSE06's valence-band top lies 0.84 eV below r²SCAN's, and its conduction-band bottom 0.50 eV above r²SCAN's, whose gap is 4.44 eV with the supercell's settings. Unless it is said below, a deep level stays put while those edges move, so its depth changes by that edge's shift.", "The formation energies and levels are from single points in our DFT code with r²SCAN, at the same k-point, on the structures that VASP relaxed: the perfect cell's and the defect's at charges of +4, +3, +2, +1, 0, −1 and −2. The elements' energies are our DFT code's too, as the chemical potentials are. The structures, the spins, the orbitals that decide which states count and the relaxation that follows a capture are VASP's. So are r²SCAN's own gap and band edges above.", "At a charge of 0, it has 1 Se at 2.04 Å and 2 Ca at 2.65 Å, where O had 1 Se at 1.65 Å and 2 Ca at 2.44 to 2.50 Å. At a charge of +1, with one unpaired electron and 69% of the atoms' spin on one S and one O, it has 2 O at 1.51 to 1.57 Å, where O had 1 Se at 1.65 Å and 2 Ca at 2.44 to 2.50 Å (of which 2 Ca are now 2.75 to 3.31 Å away and 1 Se is now 2.62 Å away), and lies 1.5 Å off the site, and one O atom has moved 1.0 Å towards the defect's site. At a charge of −2, it has 1 O at 1.72 Å and 2 Ca at 2.50 Å, where O had 1 Se at 1.65 Å and 2 Ca at 2.44 to 2.50 Å (of which 1 Se is now 2.32 Å away), and lies 0.5 Å off the site, and one O atom has moved 0.9 Å towards the defect's site. At a charge of +3, with one unpaired electron and 84% of the atoms' spin on one Se and three O, it has 3 O at 1.49 to 1.58 Å, where O had 1 Se at 1.65 Å and 2 Ca at 2.44 to 2.50 Å (of which 2 Ca are now 2.91 to 3.78 Å away and 1 Se is now 2.59 Å away), and lies 1.7 Å off the site, and one O atom has moved 1.2 Å towards the defect's site. At a charge of +4, it has 3 O at 1.49 to 1.60 Å, where O had 1 Se at 1.65 Å and 2 Ca at 2.44 to 2.50 Å (of which 2 Ca are now 2.85 to 3.58 Å away and 1 Se is now 2.59 Å away), and lies 1.6 Å off the site, and one O atom has moved 1.0 Å towards the defect's site.", "At a charge of +2 it or the atoms near it can rearrange, but the best such structure that was found isn't stable: it has 2 O at 1.60 Å, where O had 1 Se at 1.65 Å and 2 Ca at 2.44 to 2.50 Å (of which 2 Ca are now 2.71 Å away and 1 Se is now 2.64 Å away), and lies 1.3 Å off the site, and one O atom has moved 1.0 Å towards the defect's site.", "By these energies the crystal can't form from O₂ at 1000 K and 1 bar (−1.10 eV for O), so the growth that needs the least of that gas is taken, whether or not it is the best.", "No figures are given for its capture of an electron at a charge of +3, since this study doesn't settle them.", "At a charge of +4 at least one starting structure didn't settle, or rearranged the whole cell, and is left out.", "Where this defect's charge is +4, +3 or +2, an atom has left its site, or a carrier lies some way off, so the defect has no clear centre. The size correction's point charge is then put at whichever of several places, among the defect's parts, makes the correction largest. One point charge describes so extended a defect only roughly, so those energies and their levels are less sure.", "At a charge of −2, but for the move of the conduction-band bottom to HSE06's, electrons are bound hardly more deeply than in the perfect crystal, if at all, and may lie on the host. So that charge isn't counted. At a charge of +2 the search missed a lower structure, that of the next charge, so its energy and levels aren't settled. Whether a charge more negative than 0 is stable isn't known, since that turns on an energy that this method can't give.", "The size correction reaches 3.8 eV, so the energy at a charge of +4 and +3 is less sure. No charge more positive than +4 was calculated, though it may reach one, so a level may be missing, and the formation energy too high. An electron that might trap itself beside it wasn't sought. Only the nearest neighbours are listed, so longer bonds may be left out. HSE06 often makes so wide a gap too narrow, by a few tenths of an eV or, in the widest, by over 2 eV, so levels may lie further from one edge or both than is given, and one just inside the true gap may be missed. The edges' error also passes into the formation energies of charged states, and of those with a shallow or localised carrier.", "Another form of this crystal is 1 meV per atom lower, so this one may be unstable to a distortion that this supercell can't hold.", "Any figure here that rests on the energy at a charge of +2 may be only rough. The size correction takes the defect for one point charge, which fits at least one of its states there poorly.", "At a charge of +2 another of the defect's structures may be lower than the one that was picked from the search in PBEsol, so that state's energy may be some tenths of an eV too high.", "At one or more charges, the potentials at the distant atoms, on which the correction for the supercell's size is aligned, disagree among themselves. So that correction is unusually uncertain there, and the values that it's likeliest to spoil aren't given.", "With two or more holes, this defect may have a lower structure than the search found, since the atoms around it can then bond or move in more ways than were tried. So the values that this is likeliest to change aren't given, and the others are for the structures that were found."]}, "run_times": {"this_property": ["Our DFT code, r²SCAN single point (12 atoms, 75 k-points): 6 s on 4 vCPUs (AMD EPYC).", "Our DFT code, HSE06 single point with band energies (12 atoms, 32 k-points, bands at 1 k-point): 21 s on 16 vCPUs (AMD EPYC).", "Our DFT code, r²SCAN single point with band energies (12 atoms, 128 k-points, bands at 4 k-points): 9 s on 4 vCPUs (AMD EPYC).", "Our DFT code, r²SCAN DFPT Γ-point phonons, permittivity and Born charges with their ground state (12 atoms, 75 k-points, further k-points of its own for the field's response): 24 s on 16 vCPUs (Intel Xeon).", "pydefect, finite-size charge corrections, 28 runs: 2 to 3 s each on 4 vCPUs, summing to 58 s.", "Our DFT code, r²SCAN single point, 8 runs (60 atoms, 1 k-point): from 20 s to 39 s (spin-polarised, charged cell) on 4 vCPUs (Intel Xeon), summing to 3.5 min.", "Its runs, timed or not, include those on the perfect crystal, and any on an element, but not those behind its hull of competing phases."]}}